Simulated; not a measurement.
{"formula": "Pt5InSn", "space_group": "P4/mmm", "property": "relaxed structure and formation energy", "method": {"name": "r²SCAN", "program": "our DFT code", "known_error": "On alloys and other crystals with few anions or none in our tests, it missed measured formation enthalpies by 0.05 eV per atom and volumes by 1.5% on average. Its competing phases and elements may have used any of our builds. Put on one zero, their energies agreed within 0.13 meV per atom in nine of ten, but about one magnetic run in fifty ended in another state."}, "notes": ["A learned potential took the relaxation's first steps, and DFT finished it. No distortion of lower symmetry was looked for, except any that an order of spins or orbitals brings, so the crystal may be unstable against one.", "The values with spin–orbit coupling rest on a further run, with no atom moved. All the others leave it out. In our tests on six compounds, our DFT code and VASP differed by 0.01 eV per atom on average in the coupling's effect on the formation energy.", "The hull is built from a list of measured and predicted phases of these elements, in the same method. Most of those were relaxed by a learned potential and then loosely by DFT, which in a few left the potential's cell as it was.", "In our tests the cohesive energies of 22 transition metals missed by 0.4 eV per atom on average, and a compound carries its elements' errors in proportion.", "The states at the Fermi level are averaged over about 0.1 eV.", "A label such as Pt1 counts that element's sites, in the structure's order.", "The formation energy is relative to fcc Pt, tetragonal In and grey Sn.", "Our list of phases has no other structure of this formula, so none was compared.", "r²SCAN puts grey tin, the reference for Sn, about 0.1 eV per atom too far below white tin, the metal (against the real difference in Mehl et al., arXiv:2010.07168). So a metal's formation energy can be about 0.1 eV too high for each Sn atom, as our fit to measured intermetallics also finds, with a wide scatter. That changes its energy above the hull only where elemental Sn is a competing phase."], "values": {"formation_energy_eV_per_atom": -0.415, "energy_above_hull_meV_per_atom": 42, "cohesive_energy_eV_per_atom": 5.28, "band_gap_eV": 0.0, "states_at_fermi_level_per_eV_per_atom": 0.4, "unenhanced_sommerfeld_coefficient_mJ_per_K2_per_mol_of_atoms": 0.93, "density_g_per_cm3": 16.36, "volume_Å3_per_atom": 17.53, "magnetic_order": "none", "formation_energy_with_spin_orbit_eV_per_atom": -0.372, "band_gap_with_spin_orbit_eV": 0.0, "states_at_fermi_level_with_spin_orbit_per_eV_per_atom": 0.42, "dimensions_of_bonding": 3, "is_polar": false, "nearest_neighbours_Å": {"Pt–Sn": 2.7, "Pt–In": 2.82}, "neighbours": {"Pt1": "4 In at 2.82 Å and 8 Pt at 2.84 Å [cuboctahedron]", "Pt2": "2 Sn at 2.70 Å, 6 Pt (4 at 2.82 and 2 at 2.84 Å) and 2 In at 2.84 Å", "In": "12 Pt (4 at 2.82 and 8 at 2.84 Å) [cuboctahedron]", "Sn": "8 Pt at 2.70 Å [distorted cube]"}, "shortest_distances_of_other_pairs_Å": {"In–In": 3.99, "Sn–Sn": 3.99}, "lowest_mixture_of_other_formulas": [{"formula": "Pt6InSn", "space_group": "P4/mmm", "share_of_atoms": 0.816, "formation_energy_eV_per_atom": -0.426, "structure_is_from": "Alexandria"}, {"formula": "Pt3In2", "space_group": "P6_3/mmc", "share_of_atoms": 0.102, "formation_energy_eV_per_atom": -0.583, "structure_is_from": "the Materials Project"}, {"formula": "PtSn", "space_group": "P6_3/mmc", "share_of_atoms": 0.082, "formation_energy_eV_per_atom": -0.607, "structure_is_from": "the Materials Project"}], "energy_above_that_mixture_meV_per_atom": 42}, "structure": {"cell": {"a": 3.994, "c": 7.691}, "sites": [["Pt", "1a", 0, 0, 0], ["Pt", "4i", 0, 0.5, 0.263], ["In", "1c", 0.5, 0.5, 0], ["Sn", "1b", 0, 0, 0.5]], "relaxed_in": "r²SCAN", "before_relaxation": {"source": "a calculated one from the Alexandria database", "space_group": "P4/mmm", "cell": {"a": 4.028, "c": 7.755}, "sites": [["Pt", "1a", 0, 0, 0], ["Pt", "4i", 0, 0.5, 0.2629], ["In", "1c", 0.5, 0.5, 0], ["Sn", "1b", 0, 0, 0.5]]}}, "notes_on_the_results": {"notes": ["The relaxed crystal is itself among the listed phases, one built by analogy with a form of Pt₅InSi.", "No lower state came from starting with parallel spins."]}, "run_times": {"relaxation_and_ground_state": ["The learned potential PET-MAD, first guess at the structure, which DFT may not use (7 atoms): 11 s on 4 vCPUs (AMD EPYC).", "Our DFT code, r²SCAN single point, 5 runs (7 atoms): from 7 s (294 k-points, light settings) to 17 s (810 k-points) on 4 vCPUs (AMD EPYC), summing to 57 s.", "Our DFT code, r²SCAN relaxation (7 atoms, 294 k-points, 5 steps): 13 s on 4 vCPUs (AMD EPYC).", "Our DFT code, r²SCAN relaxation (7 atoms, 810 k-points, 4 steps): 10 s on 16 vCPUs (AMD EPYC).", "Our DFT code, r²SCAN single point with band energies (7 atoms, 384 k-points, bands at 186 k-points): 15 s on 4 vCPUs (AMD EPYC).", "Our DFT code, r²SCAN single point with density of states (7 atoms, 144 k-points, 1,152-point k-mesh for the density of states): 13 s on 4 vCPUs (AMD EPYC).", "Our DFT code, r²SCAN+SOC single point with density of states (7 atoms, 144 k-points, 1,152-point k-mesh for the density of states): 13 s on 16 vCPUs (AMD EPYC).", "Together these used 13 vCPU-minutes."]}}